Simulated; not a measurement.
{"formula": "Li6WN4", "space_group": "P4_2/nmc", "property": "effective masses", "method": {"name": "r²SCAN without spin–orbit coupling or phonons, as the bare bands' conductivity masses, averaged over each edge's carriers at 300 K", "program": "The DFT code and BoltzTraP2 26.3.1", "known_error": "In our tests against HSE06 with spin–orbit coupling, r²SCAN's mean masses were 8% off for the electrons of 12 semiconductors and 13% off for the holes of nine, which were mostly too light."}, "notes": ["A carrier's mass is the harmonic mean over directions.", "The distance to the next band is the least at one k-point, among the states within 0.1 eV of the edge.", "Coordinates of k are in the reciprocal axes of the conventional cell.", "The remaining notes are on the crystal's structure and ground state.", "The gap in r²SCAN is typically 20 to 30% too narrow, by our tests."], "values": {"electron_mass_mₑ": 1.8, "electron_masses_by_direction_mₑ": {"in the ab plane": 1.6, "along c": 2.3}, "electron_density_of_states_mass_mₑ": 2.8, "effective_density_of_conduction_states_at_300_K_per_cm3": 1.2e+20, "conduction_bottom_at": "near k = (0, 0, 0.3)", "distance_to_the_next_conduction_band_eV": 0.04, "hole_mass_mₑ": 1.7, "hole_masses_by_direction_mₑ": {"in the ab plane": 1.2, "along c": 8.7}, "hole_density_of_states_mass_mₑ": 2.4, "effective_density_of_valence_states_at_300_K_per_cm3": 9.4e+19, "valence_top_at": "Γ", "distance_to_the_next_valence_band_eV": 0.23}, "structure": {"origin_choice": 2, "cell": {"a": 6.645, "c": 4.889}, "sites": [["Li", "4d", 0.25, 0.25, 0.1701], ["Li", "8f", 0.537, 0.463, 0.25], ["W", "2a", 0.75, 0.25, 0.75], ["N", "8g", 0.25, 0.5087, 0.4499]], "relaxed_in": "r²SCAN", "starting_structure": "a calculated one from the Materials Project"}, "ground_state": {"method": "r²SCAN", "program": "dft", "energy_above_hull_meV_per_atom": 0, "magnetic_order": "none"}, "run_times": {"this_property": ["r²SCAN single point with band energies, 3 runs (22 atoms, 48 k-points): from 11 s (bands at 6 k-points) to 16 s (bands at 36 k-points) on 4 vCPUs (AMD EPYC), summing to 38 s.", "r²SCAN single point with band energies, 4 runs (22 atoms, 48 k-points): from 9 s (bands at 182 k-points) to 13 s (bands at 320 k-points) on 16 vCPUs (AMD EPYC), summing to 43 s.", "BoltzTraP2, band interpolation and Boltzmann transport (22 atoms, 8 bands, 442 irreducible k-points): 13 s on 4 vCPUs (Intel Xeon).", "Together these used 15 vCPU-minutes."]}}